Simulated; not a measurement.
{"formula": "HfTi2Al2", "space_group": "P4/mbm", "property": "electric field gradients and quadrupole couplings", "method": {"name": "r²SCAN", "program": "dft", "known_error": "In our tests on 74 crystals, none a known magnet or with a U, 83 quadrupole couplings lay typically 10% from the measured ones, but small ones can be far off, and in four salts with nearly degenerate d orbitals Fe's Mössbauer splittings were mostly 1.6 to 3 times too large."}, "notes": ["The gradients are for atoms at rest. Vzz is the tensor's principal value of largest size. A coupling is the size of eQVzz/h, for the isotope's tabulated quadrupole moment Q (Stone, IAEA, INDC(NDS)-0833, 2021).", "Spin–orbit coupling is left out, which can move the gradients at and beside Hf. In our tests it moved some heavy elements' by next to nothing, and Bi's in Bi₂Se₃ by over half.", "The gradients are those of the magnetic state, whose order, uneven filling of the orbitals or slight distortion can give a site a gradient or an asymmetry that the structure's symmetry forbids. Where it makes a site's atoms differ, the largest is given. An NQR line leaves out the hyperfine field of that order, which would split it.", "The remaining notes are on the crystal's structure and ground state.", "r²SCAN can give a metal moments that are too large, or that the real one lacks, and can choose the wrong order."], "caution": "Some of these results are doubtful; see the notes after them.", "structure": {"cell": {"a": 7.419, "c": 3.223}, "sites": [["Hf", "2a", 0, 0, 0], ["Ti", "4h", 0.1753, 0.6753, 0.5], ["Al", "4g", 0.3778, 0.8778, 0]], "relaxed_in": "r²SCAN", "starting_structure": "a calculated one from the Alexandria database"}, "values": {"sites": {"Hf": {"Vzz_1e21_V_per_m2": 2.96, "asymmetry": 0.0, "isotope": "177Hf", "quadrupole_coupling_size_MHz": 241, "highest_NQR_line_MHz": 51.7}, "Ti": {"Vzz_1e21_V_per_m2": -4.27, "asymmetry": 0.29, "isotope": "49Ti", "quadrupole_coupling_size_MHz": 25.5, "highest_NQR_line_MHz": 5.42}, "Al": {"Vzz_1e21_V_per_m2": 2.27, "asymmetry": 0.04, "Vzz_axis": "along c", "isotope": "27Al", "quadrupole_coupling_size_MHz": 8.03, "highest_NQR_line_MHz": 2.41}}}, "ground_state": {"method": "r²SCAN", "program": "dft", "energy_above_hull_meV_per_atom": 65, "magnetic_order": "antiferromagnetic"}, "notes_on_the_results": {"notes": ["By Löwdin's projections, Al's p orbital along the axis of Vzz holds 0.77 electrons, and the two across it 0.90 each on average. These counts move charge from anions to cations, so they compare only between sites with like neighbours, and to about 0.03 electron. In our tests an imbalance of under 0.2 electron followed the gradient poorly.", "At Hf and Ti, a coarser mesh of k-points may change the gradient by up to a quarter, or by 0.04 × 10²¹ V/m² where it is small."]}, "run_times": {"this_property": ["r²SCAN single point with electric field gradients, 2 runs (20 atoms, spin-polarised): 42 s (250 k-points) and 60 s (504 k-points) on 16 vCPUs (Intel Xeon).", "r²SCAN single point (20 atoms, 250 k-points, spin-polarised): 44 s on 16 vCPUs (Intel Xeon).", "Together these used 39 vCPU-minutes."]}}